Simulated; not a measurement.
{"formula": "PdCu2Au3In3", "space_group": "P-62m", "property": "electric field gradients and quadrupole couplings", "method": {"name": "r²SCAN", "program": "dft", "known_error": "In our tests on 74 crystals, 83 quadrupole couplings of various elements lay typically 10% from the measured ones, and within 25% four times in five, though small ones can be far off."}, "notes": ["Spin–orbit coupling is left out, which can move the gradients at and beside Au and In. In our tests it moved some heavy elements' by next to nothing, and Bi's in Bi₂Se₃ by over half."], "caution": "Some of these results are doubtful; see the notes after them.", "structure": {"cell": {"a": 7.622, "c": 3.09}, "sites": [["Pd", "1a", 0, 0, 0], ["Cu", "2d", "1/3", "2/3", 0.5], ["Au", "3f", 0.3909, 0, 0], ["In", "3g", 0.7076, 0, 0.5]], "relaxed_in": "r²SCAN", "starting_structure": "a calculated one from the Alexandria database"}, "values": {"sites": null}, "ground_state": {"method": "r²SCAN", "program": "dft", "energy_above_hull_meV_per_atom": 106, "magnetic_order": "none"}, "notes_on_the_results": {"notes": ["The gradients are for atoms at rest. Vzz is the tensor's principal value of largest size, in 10²¹ V/m², and η its asymmetry. C_Q is the size of eQVzz/h, for ¹⁹⁷Au, which has spin 3/2 and Q = +547 mb (Stone, IAEA, INDC(NDS)-0833, 2021). None is given as a value, since a gradient at Au didn't settle.", "The gradient at Au didn't settle, since its Vzz of about −1.85 changes by 0.49 on a coarser mesh of k-points.", "Vzz at other sites: Pd +0.34, Cu −0.42, In −10.6. Vzz at Pd and Cu is unsure, since it changes much with the k-points.", "At another element's site that isn't called unsure, a coarser mesh of k-points may change the gradient by up to a quarter, or by 0.04 × 10²¹ V/m² where it is small."]}, "run_times": {"this_property": ["r²SCAN single point with electric field gradients (9 atoms, 3,146 k-points, 800 eV cutoff): 76 s on 16 vCPUs (AMD EPYC).", "r²SCAN single point with electric field gradients (9 atoms, 1,701 k-points, 800 eV cutoff): 1.9 min on 4 vCPUs (AMD EPYC).", "Together these used 28 vCPU-minutes."]}}